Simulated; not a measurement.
{"formula": "Lu3O2F5", "space_group": "Pnma", "property": "relaxed structure and formation energy", "method": {"name": "r²SCAN", "program": "dft", "known_error": "On oxides and halides in our tests, it missed measured formation enthalpies by 0.07 eV per atom and volumes by 1% on average. Its competing phases and elements may have used any of our builds. Put on one zero, their energies agreed within 0.13 meV per atom in nine of ten, but about one magnetic run in fifty ended in another state."}, "notes": ["A learned potential took the relaxation's first steps, and DFT finished it. No distortion of lower symmetry was looked for, except any that an order of spins or orbitals brings, so the crystal may be unstable against one.", "The hull is built from a list of measured and predicted phases of these elements, in the same method. Most of those were relaxed by a learned potential and then loosely by DFT, which in a few left the potential's cell as it was.", "A label such as Lu1 counts that element's sites, in the structure's order.", "The formation energy is relative to hcp Lu (ferromagnetic in r²SCAN, unlike the real metal; the moments lower that metal by about 25 meV per Lu atom), O₂ molecules and F₂ molecules.", "Our list of phases has no other structure of this formula, so none was compared.", "The gap of a halide in r²SCAN is typically 25 to 35% too narrow, by our tests."], "structure": {"cell": {"a": 5.527, "b": 16.869, "c": 5.255}, "sites": [["Lu", "4c", 0.2376, 0.25, 0.0435], ["Lu", "8d", 0.1732, 0.0973, 0.461], ["O", "8d", 0.0381, 0.6685, 0.7982], ["F", "4c", 0.1104, 0.25, 0.6421], ["F", "8d", 0.118, 0.5138, 0.7146], ["F", "8d", 0.1647, 0.6256, 0.3258]], "relaxed_in": "r²SCAN", "before_relaxation": {"source": "a calculated one from the Materials Project", "space_group": "Pnma", "cell": {"a": 5.462, "b": 16.712, "c": 5.19}, "sites": [["Lu", "4c", 0.2353, 0.25, 0.0435], ["Lu", "8d", 0.1707, 0.0973, 0.4611], ["O", "8d", 0.0402, 0.6686, 0.7985], ["F", "4c", 0.1073, 0.25, 0.6433], ["F", "8d", 0.1219, 0.5143, 0.7127], ["F", "8d", 0.165, 0.6252, 0.324]]}}, "values": {"formation_energy_eV_per_atom": -4.262, "energy_above_hull_meV_per_atom": 0, "cohesive_energy_eV_per_atom": 6.57, "band_gap_eV": 6.07, "gap_is_direct": true, "least_direct_gap_eV": 6.07, "density_g_per_cm3": 8.84, "volume_Å3_per_atom": 12.25, "magnetic_order": "none", "dimensions_of_bonding": 3, "is_polar": false, "nearest_neighbours_Å": {"Lu–O": 2.16, "Lu–F": 2.17}, "neighbours": {"Lu1": "4 O (2 at 2.21 and 2 at 2.28 Å) and 4 F (1 at 2.22, 1 at 2.28 and 2 at 2.45 Å) [1 more F at 3.22 Å]", "Lu2": "2 O at 2.16 and 2.17 Å and 6 F (5 at 2.17 to 2.33 and 1 at 2.77 Å)", "O": "4 Lu at 2.16 to 2.28 Å", "F1": "4 Lu (1 at 2.22, 1 at 2.28 and 2 at 2.77 Å, the nearest two 134° apart)", "F2": "3 Lu (1 at 2.23, 1 at 2.32 and 1 at 2.33 Å)", "F3": "3 Lu (1 at 2.17, 1 at 2.23 and 1 at 2.45 Å)"}, "shortest_distances_of_other_pairs_Å": {"Lu–Lu": 3.4}, "lowest_mixture_of_other_formulas": [{"formula": "LuOF", "space_group": "P2_1/c", "share_of_atoms": 0.6, "formation_energy_eV_per_atom": -4.149, "structure_is_from": "the Materials Project"}, {"formula": "LuF3", "space_group": "Pnma", "share_of_atoms": 0.4, "formation_energy_eV_per_atom": -4.392, "structure_is_by_analogy": true}], "energy_above_that_mixture_meV_per_atom": -16}, "notes_on_the_results": {"notes": ["Through its 4 O and 4 F, Lu1 shares faces with 2 Lu, edges with 6 Lu, and corners with 4 Lu. Through its 2 O and 6 F, Lu2 shares a face with 1 Lu, edges with 5 Lu, and corners with 6 Lu.", "The relaxed crystal is itself among the listed phases, one from the Materials Project, and the Materials Project or the COD lists a sample in its space group.", "No moments survive from a start with parallel spins.", "The band gap is direct, at Γ."]}, "run_times": {"relaxation_and_ground_state": ["The learned potential PET-MAD, first guess at the structure, which DFT may not use (40 atoms): 16 s on 4 vCPUs (Intel Xeon).", "r²SCAN single point (40 atoms, 18 k-points, spin-polarised): 44 s on 4 vCPUs (Intel Xeon).", "r²SCAN single point (40 atoms, 100 k-points): 42 s on 16 vCPUs (AMD EPYC).", "r²SCAN relaxation (40 atoms, 18 k-points, 6 steps): 17 s on 16 vCPUs (AMD EPYC).", "r²SCAN single point with band energies (40 atoms, 18 k-points, bands at 42 k-points): 16 s on 16 vCPUs (AMD EPYC).", "r²SCAN single point with band energies (40 atoms, 18 k-points, bands at 4 k-points): 17 s on 4 vCPUs (AMD EPYC).", "Together these used 25 vCPU-minutes."]}}